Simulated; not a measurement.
{"step": "SiBr3* → SiBr2* + Br*", "face": "Mo₃Si(110)", "about": "Part of a network of reactions for the thermal atomic layer deposition of Mo3Si on itself. The slab was cut from the crystal at rev-vdW-DF2's lattice (a = 4.891 Å), and is 6.7 Å thick, with its lowest 44% of atoms held and Si outermost. In rev-vdW-DF2 it had the lowest surface energy of 15 endings of 5 low-index faces that aren't polar, each in its smallest cell, at chemical potentials midway between those of the film's equilibria with its two neighbouring solids. In rev-vdW-DF2's tests of this slab with Cl, CO and an adatom, a finer k-mesh than the energies' moved an energy of adsorption by up to 0.008 eV (0.5%), a wider cell (where the site was the same) by 0.005 eV (0.3%), and more held layers by 0.05 eV (3.1%), where the percentages are of those energies' mean size.", "method": "Plane-wave PAW DFT in our DFT code. rev-vdW-DF2 made the structures and vibrations, from starts that learned potentials proposed, and r²SCAN+rVV10, optB88-vdW and RPBE are single points on those structures. optB88-vdW is close kin to rev-vdW-DF2, so their agreement shows little, and RPBE has no dispersion, so it binds large fragments too weakly. A star marks what is adsorbed. Each fragment is alone in its cell on a clean face, where a film that grows is crowded and rough. Energies are electronic, with no zero-point energy unless they say so. The slab is Mo48Si24, with its lowest 32 atoms held, in a cell of 1.35 nm² by 22.5 Å, with a dipole correction. Its k-mesh is 2×2 shifted for structures and 3×3 shifted for energies, which are extrapolated from a Gaussian smearing of 0.2 eV. Each energy had a search for lower electronic states. rev-vdW-DF2's also tested for a magnet, and the other methods have spin only where it found one. Wavenumbers are with the slab held still, so by the reduced mass the stretch of a bond to one of its atoms is too low, by up to about half where that atom is much the lighter. Reactants and products are each at their lowest found, and apart, from runs that aren't among those timed here. Atoms count as bonded within 1.22 times the sum of their covalent radii plus 0.1 Å, and hollows of different stacking aren't told apart.", "search": "The learned potential PET-MAD began 18 scans and 40 guesses with the bonds half made, and refined the lowest, which it also tried at 24 other places. Another learned potential climbed from 32 copies of the lowest tops. DFT tried 1 of the lowest paths, and a lower one may exist. Moves between sites and conformers are taken to be faster than the step. One calculator jumped between all these structures, which is the likely cause of any warning on its trajectory's energy.", "known_errors": ["Against 15 barriers of small molecules on Ru, Rh, Ir and NiAl, derived from measurements (three are those of functionals that match molecular beams, one of them RPBE), the mean absolute error was 0.41 eV (46% of the mean size) in rev-vdW-DF2, 0.50 (55%) in r²SCAN+rVV10, 0.35 (39%) in optB88-vdW and 0.16 (18%) in RPBE. On average rev-vdW-DF2 put the 7 from the gas 0.56 eV (77%) too low, the 5 splittings on the surface 0.29 eV (31%) too low and the 3 recombinations 0.28 eV (22%) too high. In rev-vdW-DF2, 29 differences between them of over 0.2 eV (0.87 on average) were 58% off, and 86% had the right sign. So rev-vdW-DF2 missed our pass mark (0.2 eV and 25%, with differences under 50% off and 85% right in sign). RPBE met it. Trends between faces are barely tested. No measured case had a halogen, a precursor or a large ligand, or was on Mo or a silicide.", "A random 162 steps were searched again on PET-MAD alone, about three times as hard and from another seed. In rev-vdW-DF2 its top was over 0.1 eV lower (about 14% of a typical barrier) in 24, and that much higher in 11. Only 10 of the lower ones were converged saddles that lead to the products, and those were at most 0.5 eV lower.", "As a test of the program alone, VASP made r²SCAN+rVV10 single points on the same structures for 1099 steps of smaller fragments without spin. Its barriers differed from our DFT code's by a mean 0.004 eV (0.6% of their mean size), and by at most 0.03."], "outcome": "The top is a saddle that was converged on DFT's forces, with a negative curvature along its mode. DFT relaxations from its two sides gave the structures before and after it. Those could stop at 0.05 eV/Å, so either may be a shelf and no true minimum.", "top_above_the_reactants_eV": {"rev-vdW-DF2": 0.19, "r²SCAN+rVV10": 0.22, "optB88-vdW": 0.2, "RPBE": 0.22, "range": "0.03 eV, 14% of their mean size (0.03 eV without RPBE)"}, "reaction_energy_eV": {"rev-vdW-DF2": 0.01, "r²SCAN+rVV10": -0.02, "optB88-vdW": 0.04, "RPBE": -0.02, "range": "0.06 eV, of values near zero (0.06 eV without RPBE)", "signs": "too near zero to tell"}, "rates": {"about": "By transition-state theory, at kT/h over the highest in free energy of the top and the two sides, with no tunnelling, diffusion or count of equivalent paths. Where two fragments meet, a constant is per site, and is to be multiplied by both coverages. The adsorbate's atoms vibrate harmonically on a rigid slab, with imaginary modes and those under 50 cm⁻¹ raised to that, which understates the entropy of what is loosely bound.", "°C": [200, 300, 400], "forward": {"rev-vdW-DF2_zero_point_change_to_the_top_eV": -0.01, "rev-vdW-DF2_prefactor_over_the_top_at_300_°C_per_s": "4.4e+12", "log10_rate_constant_per_s": {"rev-vdW-DF2": [10.7, 11.0, 11.3], "r²SCAN+rVV10": [10.3, 10.8, 11.1], "optB88-vdW": [10.6, 11.0, 11.2], "RPBE": [10.4, 10.8, 11.1], "range": [0.4, 0.2, 0.2], "range_without_RPBE": [0.4, 0.2, 0.2]}}, "backward": {"rev-vdW-DF2_zero_point_change_to_the_top_eV": -0.01, "rev-vdW-DF2_prefactor_over_the_top_at_300_°C_per_s": "3.6e+12", "log10_rate_constant_per_s": {"rev-vdW-DF2": [10.7, 11.1, 11.3], "r²SCAN+rVV10": [10.0, 10.5, 10.8], "optB88-vdW": [10.9, 11.2, 11.4], "RPBE": [10.0, 10.5, 10.8], "range": [0.9, 0.7, 0.6], "range_without_RPBE": [0.9, 0.7, 0.6]}}}, "in_rev-vdW-DF2": {"apart": {"SiBr3*": "Si to 1 Mo and 1 Si; Br to 1 Mo (×2)", "Br*": "Br to 1 Mo and 1 Si", "SiBr2*": "Br to 1 Mo; Si to 1 Mo and 1 Si"}, "along_the_path": {"before": {"eV_against_the_top_on_the_structures_mesh": -0.19, "parting_Si2–Br4_Å": 2.44, "bonded": "Si to 1 Mo and 1 Si; Br to 1 Mo (×2)"}, "top": {"eV_against_the_top_on_the_structures_mesh": 0.0, "parting_Si2–Br4_Å": 3.12, "bonded": "Si to 1 Mo and 1 Si; Br to 1 Mo; Br to 1 Mo and 1 Si"}, "after": {"eV_against_the_top_on_the_structures_mesh": -0.11, "parting_Si2–Br4_Å": 3.65, "bonded": "Si to 1 Mo and 1 Si; Br to 1 Mo; Br to 1 Mo and 1 Si"}}, "at_the_top": {"bonds_to_the_slab_Å": {"Si2–Mo(s)": [2.4], "Si2–Si(s)": [2.78], "Br3–Mo(s)": [2.82], "Br4–Mo(s)": [2.73], "Br4–Si(s)": [2.9]}, "own_bonds_Å": {"Br1–Si2": 2.24, "Si2–Br3": 2.36}, "bader_charge_e": -0.58, "bader_charges_e": {"Br1": -0.61, "Si2": 1.09, "Br3": -0.56, "Br4": -0.49}, "work_function_eV": {"clean": 4.7, "with_it": 4.97}, "d_band_centre_of_the_bonded_atoms_when_clean_eV": -0.28, "largest_move_of_a_slab_atom_Å": 0.13, "wavenumbers_cm-1": "74i 28 34 38 63 85 90 110 137 151 328 449", "structure_Å": "Br1 0.00 0.00 3.68; Si2 0.55 1.05 1.78; Br3 0.18 3.32 2.34; Br4 3.64 1.24 2.16; Mo(s) 0.81 0.41 -0.52; Si(s) -1.60 1.25 0.02; Mo(s) -0.02 3.45 -0.48; Mo(s) 3.96 0.64 -0.49; Si(s) 2.36 2.56 -0.08"}}, "run_times": ["a search for a fragment's poses with the learned potential PET-MAD (76 atoms): 445 s on 16 vCPUs (AMD EPYC).", "a search for a step's saddles with the learned potential PET-MAD (76 atoms): 788 s on 16 vCPUs (AMD EPYC).", "rev-vdW-DF2 search for a saddle and its ends in our DFT code, with the learned potential PET-MAD choosing the steps (76 atoms): 400 s on 16 vCPUs (AMD EPYC).", "rev-vdW-DF2 relaxation of a slab in our DFT code (72 atoms): 31 s on 16 vCPUs (AMD EPYC).", "rev-vdW-DF2 single point on a slab in our DFT code, with a search for lower electronic states, 3 runs (72 to 76 atoms): 19 to 444 s each on 16 vCPUs (AMD EPYC).", "r²SCAN+rVV10 single point on a slab in our DFT code, with a search for lower electronic states, 2 runs (72 to 76 atoms): 95 to 174 s each on 16 vCPUs (AMD EPYC).", "optB88-vdW single point on a slab in our DFT code, with a search for lower electronic states, 2 runs (72 to 76 atoms): 30 to 70 s each on 16 vCPUs (AMD EPYC).", "RPBE single point on a slab in our DFT code, with a search for lower electronic states, 2 runs (72 to 76 atoms): 39 to 55 s each on 16 vCPUs (AMD EPYC).", "searches for saddles and their ends with a learned potential, and not DFT (76 atoms): 8 s on one shared H100.", "rev-vdW-DF2 force constants of an adsorbate by finite differences in our DFT code (76 atoms): 441 s on 16 vCPUs (AMD EPYC)."]}